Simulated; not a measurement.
{"formula": "Ca3GeO", "space_group": "Pm-3m", "property": "point defect", "of": {"defect": "interstitial O"}, "method": {"name": "DD-RSH-CAM supercell at one k-point, with the atoms held where r²SCAN left them after a search in PBEsol, and corrected for its size", "program": "VASP 6.6.1, with our DFT code for the band gap and the permittivities, and pydefect 0.10.1 for the correction", "known_error": "This sort of defect wasn't checked systematically, but donors' levels deeper than 0.1 eV were 0.4 eV from measured ones on average, and anion vacancies' 0.2 eV."}, "notes": ["Those differ slightly, which adds to the error of any difference between the runs, and can by itself fail a check.", "Only its likeliest places were calculated, so a lower one may have been missed. Only the nearest neighbours are listed, so longer bonds may be left out.", "In our tests on nine oxides of Zn, Cd or main-group metals, DD-RSH-CAM's gap was always wider than the measured one, by 0.7 eV on average. So this gap may be too wide, and levels may lie nearer one edge or both than is given.", "The remaining notes are on the crystal's structure and ground state.", "A measured crystal that otherwise matches it is reported with a distortion to a lower symmetry, which the calculated one lacks."], "caution": "Some of these results are doubtful; see the notes after them.", "structure": {"cell": {"a": 4.705}, "sites": [["Ca", "3c", 0, 0.5, 0.5], ["Ge", "1a", 0, 0, 0], ["O", "1b", 0.5, 0.5, 0.5]], "relaxed_in": "r²SCAN", "starting_structure": "a calculated one from the Materials Project"}, "values": {"host_band_gap_eV": 0.34, "stable_charges": [0], "further_charges_may_be_stable": true, "transition_levels": []}, "ground_state": {"method": "r²SCAN", "program": "our DFT code", "energy_above_hull_meV_per_atom": 0, "magnetic_order": "none"}, "notes_on_the_results": {"notes": ["Charges from 0 to −2 were calculated, in a supercell of 50 atoms whose images lie 10.5 Å apart. There, at one mean-value k-point, away from Γ, VASP relaxed nine defect structures with PBEsol, and then, with r²SCAN, the best at each charge that the defect held. A relaxation stops, often at its first step in the second functional, once it is predicted to gain under 4 meV more in the first or 8 meV in the second, and that gain is counted. One that runs out of steps may have up to 50 meV left. The size correction (after Kumagai and Oba) uses a static permittivity of 31, from our DFT code's perturbation theory with r²SCAN. That functional gives this crystal a direct gap of only 0.24 eV, so the permittivity is a rough one, from a coarse k-mesh that avoids the points of high symmetry.", "VASP then ran DD-RSH-CAM on two of the defect's structures and on the perfect cell, with the atoms held. Those are the states that were stable in r²SCAN or might become so, and the hybrid hasn't tested any other charge. The valence-band top is the perfect cell's highest level, moved by r²SCAN's step from its k-point to the true top, and the gap of 0.3 eV is DD-RSH-CAM's by our DFT code. DD-RSH-CAM's share of exact exchange falls from 100% at short range to 6% at long range, which is the inverse of the crystal's electronic permittivity, and is half way between at 0.4 Å.", "The defect is neutral at every Fermi level, with no level found in the gap. No positive state was found to be stable in the gap. No negative state was found to be stable in the gap (though the crossing (0/−1) lies only 0.44 eV inside the conduction band).", "Counting from the valence-band top, the study from r²SCAN's energies, in HSE06's gap of 0.5 eV, has no level in the gap.", "At a charge of 0, it has 1 Ge at 2.03 Å and 4 Ca at 2.32 to 2.35 Å.", "No run was made at a positive charge, since the search stops where PBEsol shows no level of the defect's own for more holes, so such a state isn't ruled out.", "Another form of this crystal is 2 meV per atom lower, so this one may be unstable to a distortion that this supercell can't hold.", "The remaining notes are on the crystal's structure and ground state.", "In r²SCAN, a gap as narrow as this crystal's is often half the real one, or less."]}, "run_times": {"this_property": ["Our DFT code, r²SCAN DFPT permittivity and Born charges with their ground state (5 atoms, 500 k-points, 22×22×22 k-mesh for the density and further k-points of its own for the field's response): 45 s on 4 vCPUs (AMD EPYC).", "Our DFT code, RPA@r²SCAN dielectric matrix at one q-point with its ground state (5 atoms, 4 k-points, 935 empty bands, 150 eV screening cutoff): 5 s on 16 vCPUs (AMD EPYC).", "Our DFT code, DD-RSH-CAM single point (5 atoms, 128 k-points): 15 s on 16 vCPUs (AMD EPYC).", "Our DFT code, DD-RSH-CAM's screened stand-in single point with band energies, 4 runs (5 atoms, 128 k-points, bands at 2 k-points): 12 to 25 s each on 16 vCPUs (AMD EPYC), summing to 74 s.", "Our DFT code, r²SCAN single point (5 atoms, 5×5×5 k-mesh): 4 s on 4 vCPUs (AMD EPYC).", "Our DFT code, HSE06 single point (5 atoms, 128 k-points): 9 s on 16 vCPUs (AMD EPYC).", "Our DFT code, HSE06 single point with band energies (5 atoms, 128 k-points, bands at 2 k-points): 20 s on 16 vCPUs (AMD EPYC).", "Our DFT code, r²SCAN single point with band energies (5 atoms, 256 k-points, bands at 4 k-points): 6 s on 4 vCPUs (AMD EPYC).", "Our DFT code, r²SCAN DFPT permittivity and Born charges with their ground state (5 atoms, 5×5×5 k-mesh): 36 s on 4 vCPUs (AMD EPYC).", "Our DFT code, r²SCAN DFPT Γ-point phonons with their ground state (5 atoms, 5×5×5 k-mesh): 2.2 min on 4 vCPUs (AMD EPYC).", "pydefect, finite-size charge corrections, 7 runs: 2 to 3 s each on 4 vCPUs (AMD EPYC), summing to 17 s.", "Its runs, timed or not, include those on the perfect crystal, and the semilocal search for the defect's structures."]}}